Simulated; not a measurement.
{"formula": "InGaO3", "space_group": "R-3", "property": "point defect", "of": {"defect": "Si on Ga's site"}, "method": {"name": "HSE06 supercell at one k-point, with the atoms held where r²SCAN left them after a search in PBEsol, and corrected for its size", "program": "VASP 6.6.1, with our DFT code for the band gap and the permittivities, and pydefect 0.10.1 for the correction", "known_error": "Twenty donors' levels were 0.13 eV from measured ones on average, but the eight deeper than 0.1 eV were 0.3 off and the worst 1.2."}, "notes": ["Charges from +1 to −1 were calculated, in a supercell of 80 atoms whose images lie 10.5 Å apart. There, at one mean-value k-point, away from Γ, VASP relaxed eight defect structures with PBEsol, and then, with r²SCAN, the best at each charge that the defect held. A relaxation stops, often at its first step in the second functional, once it is predicted to gain under 4 meV more in the first or 8 meV in the second, and that gain is counted. One that runs out of steps may have up to 50 meV left. The size correction (after Kumagai and Oba) uses a static permittivity of 12.1 to 16.2 by axis.", "Only the nearest neighbours are listed, so longer bonds may be left out.", "The remaining notes are on the crystal's structure and ground state.", "The gap of an oxide of Zn, Cd, In or tetravalent Sn in r²SCAN is often half the real one."], "caution": "Some of these results are doubtful; see the notes after them.", "values": {"host_band_gap_eV": 3.42, "stable_charges": [1, 0], "transition_levels": [{"charges": "+1/0", "above_valence_band_eV": 3.4, "below_conduction_band_eV": 0.02, "kind": "shallow donor"}]}, "structure": {"cell": {"a": 5.226, "c": 14.113}, "sites": [["In", "6c", 0, 0, 0.1382], ["Ga", "6c", 0, 0, 0.3504], ["O", "18f", 0.0223, 0.3797, 0.9216]], "relaxed_in": "r²SCAN", "starting_structure": "a calculated one from the Alexandria database"}, "ground_state": {"method": "r²SCAN", "program": "our DFT code", "energy_above_hull_meV_per_atom": 44, "magnetic_order": "none"}, "notes_on_the_results": {"notes": ["VASP then ran HSE06 on two of the defect's structures and on the perfect cell, with the atoms held. Those are the states that were stable in r²SCAN or might become so, and the hybrid hasn't tested any other charge. The valence-band top is the perfect cell's highest level, moved by r²SCAN's step from its k-point to the true top, and the gap of 3.4 eV is HSE06's by our DFT code.", "As the Fermi level rises through the gap, the defect's charge goes from +1 to 0. (+1/0) is shallow: no deeper state of its electron was found, and a hydrogen-like model with a calculated band mass of 0.22 free-electron masses binds it by roughly 0.017 eV. No negative state was found to be stable in the gap.", "Counting from the valence-band top, the study from r²SCAN's energies, in the same gap, has (+1/0) shallow, about 0.017 eV from the conduction-band bottom by a hydrogen-like model.", "At a charge of +1, it has 6 O at 1.79 to 1.89 Å, where Ga had 6 O at 1.95 to 2.07 Å.", "In HSE06 some of the charge is in a band at a charge of 0, so that state is left out.", "At a charge of −1 the extra electrons spread widely from each of the search's usual starting structures that settled in PBEsol, whose conduction band lies too low. So four distorted starting structures were relaxed again at a k-point where that band lies 1.01 eV higher. None gave a settled structure with those electrons localised in the gap. A DX centre isn't ruled out.", "These further numbers aren't settled. A state at a charge of 0 isn't counted, since some of the charge is in a band. If it is counted, then by HSE06's own states, at +1 and 0, (+1/0) lies 0.68 eV inside the conduction band. The energy of so spread an electron depends on the cell. At its one k-point, the perfect crystal's lowest empty level lies 1.06 eV above the conduction-band bottom, and the electron gains up to 0.15 eV by exchange with itself.", "A shallow level's depth isn't the hybrid's own, since the model takes its mass and permittivity from the study in r²SCAN. HSE06 often makes so wide a gap too narrow, by a few tenths of an eV or, in the widest, by over 2 eV, so levels may lie further from one edge or both than is given, and one just inside the true gap may be missed.", "The remaining notes are on the crystal's structure and ground state.", "The crystal lies 44 meV per atom above another structure of this formula, a measured one (COD 4031807) in space group P6_3/mmc."]}, "run_times": {"this_property": ["Our DFT code, r²SCAN single point (10 atoms, 98 k-points): 7 s on 4 vCPUs (AMD EPYC).", "Our DFT code, HSE06 single point with band energies (10 atoms, 98 k-points, bands at 3 k-points): 50 s on 16 vCPUs (AMD EPYC).", "Our DFT code, r²SCAN single point with band energies (10 atoms, 196 k-points, bands at 4 k-points): 9 s on 4 vCPUs (AMD EPYC).", "Our DFT code, r²SCAN DFPT Γ-point phonons, permittivity and Born charges with their ground state (10 atoms, 5×5×5 k-mesh, further k-points of its own for the field's response): 31 s on 16 vCPUs (AMD EPYC).", "pydefect, finite-size charge corrections, 8 runs: 2 to 3 s each on 4 vCPUs (AMD EPYC), summing to 17 s.", "Its runs, timed or not, include those on the perfect crystal, and the semilocal search for the defect's structures."]}}